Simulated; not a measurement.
{"formula": "MgSeO4", "space_group": "Cmcm", "property": "Seebeck coefficient against doping and temperature", "of": {"carriers": "holes"}, "method": {"name": "Boltzmann equation at a constant relaxation time, on r²SCAN's bands with spin–orbit coupling", "program": "The DFT code and BoltzTraP2 26.3.1"}, "notes": ["BoltzTraP2 interpolated the bands from 173 k-points that symmetry leaves distinct, and misses further points near the edges by about 1 meV.", "Each mass is that of one parabolic band with as many holes and the same conductivity or Seebeck coefficient.", "The values without an axis are for grains of all orientations side by side.", "While one sign of carrier conducts, the coefficient depends on how the relaxation time changes with energy, and not on its length. The second set of values has scattering in proportion to the density of states, which in doped crystals missed measurements by more, nearly always falling short, and sometimes had the wrong sign.", "Doping only moves the Fermi level in the static crystal's bands, which is crude at 10²¹ per cm³. Phonon drag and polarons are left out, and whether the crystal can be so doped or so heated isn't calculated.", "The remaining notes are on the crystal's structure and ground state.", "The gap in r²SCAN is typically 20 to 30% too narrow, by our tests."], "caution": "Some of these results are doubtful; see the notes after them.", "structure": {"cell": {"a": 5.441, "b": 8.197, "c": 6.504}, "sites": [["Mg", "4a", 0, 0, 0], ["Se", "4c", 0, 0.3517, 0.25], ["O", "8f", 0, 0.2444, 0.0406], ["O", "8g", 0.2472, 0.4717, 0.25]], "relaxed_in": "r²SCAN", "starting_structure": "a calculated one from the Materials Project"}, "values": {"net_doping_per_cm3": [1e+18, 1e+19, 1e+20, 1e+21], "seebeck_coefficient_microvolt_per_K": {"300 K": [653, 455, 265, 126], "600 K": [772, 574, 378, 196], "900 K": [822, 624, 426, 233]}, "seebeck_coefficient_with_scattering_by_density_of_states_microvolt_per_K": {"300 K": [576, 378, 189, 48], "600 K": [689, 491, 297, 132], "900 K": [758, 560, 364, 182]}, "seebeck_coefficient_by_axis_microvolt_per_K": {"a": {"300 K": [657, 460, 270, 133], "600 K": [781, 583, 387, 204], "900 K": [828, 630, 432, 238]}, "b": {"300 K": [641, 444, 254, 131], "600 K": [776, 578, 382, 204], "900 K": [832, 634, 437, 245]}, "c": {"300 K": [643, 445, 253, 98], "600 K": [739, 540, 344, 159], "900 K": [789, 591, 393, 201]}}, "conductivity_over_relaxation_time_1e18_per_ohm_m_s": {"300 K": [0.012, 0.12, 1.2, 10], "600 K": [0.01, 0.1, 1.0, 9.5], "900 K": [0.0091, 0.091, 0.9, 8.7]}, "conductivity_over_relaxation_time_by_axis_1e18_per_ohm_m_s": {"a": {"300 K": [0.024, 0.24, 2.4, 22], "600 K": [0.022, 0.22, 2.2, 21], "900 K": [0.02, 0.2, 2.0, 20]}, "b": {"300 K": [0.0029, 0.028, 0.27, 2.3], "600 K": [0.0024, 0.024, 0.24, 2.2], "900 K": [0.0022, 0.022, 0.22, 2.1]}, "c": {"300 K": [0.0084, 0.084, 0.83, 6.6], "600 K": [0.006, 0.06, 0.59, 5.0], "900 K": [0.0046, 0.046, 0.45, 4.1]}}, "fermi_level_below_the_valence_band_top_eV": {"300 K": [-0.13, -0.07, 0.0, 0.09], "600 K": [-0.32, -0.2, -0.08, 0.06], "900 K": [-0.55, -0.37, -0.19, 0.01]}, "conductivity_mass_in_electron_masses": {"300 K": [2.4, 2.4, 2.4, 2.7], "600 K": [2.8, 2.8, 2.8, 3.0], "900 K": [3.1, 3.1, 3.1, 3.2]}, "seebeck_mass_in_electron_masses": {"300 K": [3.4, 3.4, 3.6, 4.8], "600 K": [4.3, 4.3, 4.4, 4.6], "900 K": [4.2, 4.2, 4.3, 4.2]}, "highest_power_factor_over_relaxation_time_1e10_W_per_m_K2_s": {"300 K": 16, "600 K": 37, "900 K": 47}, "doping_at_that_power_factor_per_cm3": {"300 K": 1e+21, "600 K": 1e+21, "900 K": 1e+21}, "seebeck_coefficient_at_that_power_factor_microvolt_per_K": {"300 K": 126, "600 K": 196, "900 K": 233}, "gap_of_these_bands_eV": 4.03}, "ground_state": {"method": "r²SCAN", "program": "dft", "energy_above_hull_meV_per_atom": 0, "magnetic_order": "none"}, "notes_on_the_results": {"notes": ["The bands have a gap of 4.03 eV, against a gap of 4.03 eV without spin–orbit coupling.", "Within 0.3 eV of their top, the valence bands have maxima at the zone-boundary point k = (0, 1, 0) (one valley) and at the zone-boundary point k = (0, 0, 0.5) (one valley, 0.11 eV lower). Here k is in the reciprocal axes of the conventional cell. Valleys with a barrier of under 15 meV between them count as one.", "The highest power factor is sought among the dopings of 10¹⁷ to 10²¹ per cm³ that give the coefficient the carriers' own sign, and leave the Fermi level within 0.5 eV of the gap. At 300, 600 and 900 K it is still rising at one of those limits."], "on_the_method": {"known_error": "In our only tests with gaps over 1 eV in r²SCAN, on three oxides and TiCoSb, whose gaps reach 2.2 eV, it fell short of all 14 measured coefficients, typically by a third."}}, "run_times": {"this_property": ["r²SCAN+SOC single point with band energies, 3 runs (12 atoms, 60 k-points): from 8 s (bands at 27 k-points) to 16 s (bands at 123 k-points) on 16 vCPUs (AMD EPYC), summing to 36 s.", "BoltzTraP2, band interpolation and Boltzmann transport (12 atoms, 9 bands, 173 irreducible k-points): 7 s on 4 vCPUs (AMD EPYC).", "BoltzTraP2, band interpolation and search for valleys (12 atoms, 9 bands, 173 irreducible k-points): 4 s on 4 vCPUs (AMD EPYC).", "Together these used 10 vCPU-minutes."]}}